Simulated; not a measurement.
{"formula": "Au2AgIn", "space_group": "I-4m2", "property": "orbital make-up of the electronic states", "method": {"name": "r²SCAN, with Löwdin's projections of the states", "program": "our DFT code", "known_error": "In our tests on 61 crystals, our DFT code and VASP agreed within 0.05 eV on a centre and 1 point on a share nine times in ten, but another choice of orbitals often changes a share by 10 to 60% of itself, and typically moves a centre by 0.1 eV, or by 0.3 for an early metal's d and 0.7 for a metal's p."}, "notes": ["Our DFT code projects the states on free atoms' orbitals, made orthogonal by Löwdin's method, and our own script averages over energy, so counts and shares are approximate.", "A shell's centre is the mean energy of the middle 80% of its filled states, over all its element's atoms, and its marks are the means around their 10% and 90% points. Its count includes its share of the bonds, so a formally empty shell has one too.", "Energies are from the Fermi level, and states are counted down to −12 eV, or −17 for In 5s and In 5p. A shell may have gaps between its marks, so its centre is a mean and needn't be a level. Weight in a distant band can pull a mark far out, and the centre too.", "Densities of states are of both spins, and are converged to about 5%, except beside narrow peaks and in dips. Those at the Fermi level are averaged over about 0.1 eV, so beside a steep edge they take in its tail.", "The rest of the states lies in shells that aren't named, such as most elements' outer s, or in no orbital, as between the atoms. Most metals' empty p shells aren't projected on, so their neighbours' counts and shares take in part of that weight.", "These states are calculated without spin–orbit coupling, which would split Au 5d and In 5p."], "values": {"filled_shells": {"Au 5d": {"electrons_per_atom": 9.7, "centre_eV": -4.72, "lower_mark_eV": -6.3, "upper_mark_eV": -3.1}, "Ag 4d": {"electrons_per_atom": 9.8, "centre_eV": -4.97, "lower_mark_eV": -6.3, "upper_mark_eV": -3.5}, "In 5s": {"electrons_per_atom": 1.4, "centre_eV": -6.04, "lower_mark_eV": -8.9, "upper_mark_eV": -1.0}, "In 5p": {"electrons_per_atom": 2.4, "centre_eV": -3.99, "lower_mark_eV": -7.3, "upper_mark_eV": -0.6}}, "states_at_the_fermi_level_per_eV_per_atom": 0.28, "mean_states_per_eV_per_atom_in_ranges_from_the_fermi_level": {"−1.5 to 0 eV": 0.3, "−0.3 to 0 eV": 0.3, "0 to 0.3 eV": 0.25, "0 to 1.5 eV": 0.28}, "shares_at_the_fermi_level_percent": {"In 5p": 36, "Au 5d": 12, "In 5s": 12, "Ag 4d": 4, "the rest": 36}, "states_at_the_fermi_level_per_eV_per_atom_of_its_element": {"Au 5d": 0.068, "Ag 4d": 0.049, "In 5s": 0.13, "In 5p": 0.4}}, "structure": {"cell": {"a": 4.122, "c": 8.641}, "sites": [["Au", "2a", 0, 0, 0], ["Au", "2c", 0, 0.5, 0.25], ["Ag", "2b", 0, 0, 0.5], ["In", "2d", 0, 0.5, 0.75]], "relaxed_in": "r²SCAN", "starting_structure": "a calculated one from the Alexandria database"}, "ground_state": {"method": "r²SCAN", "program": "our DFT code", "energy_above_hull_meV_per_atom": 30, "magnetic_order": "none"}, "notes_on_the_results": {"notes": ["Within 1.5 eV of the Fermi level the density of states, per eV and atom and averaged over about 0.1 eV, is highest (0.37) at +1.30 eV. Within 1.5 eV of the Fermi level it is lowest (0.21) at +0.45 eV.", "The remaining notes are on the crystal's structure and ground state.", "Another structure of this formula, one from Alexandria in space group Pmmn, lies 6 meV per atom below the crystal."]}, "run_times": {"this_property": ["Our DFT code, r²SCAN single point with density of states (4 atoms, 10×10×10 k-mesh, 18×18×18 k-mesh for the density of states): 60 s on 4 vCPUs (AMD EPYC)."]}}